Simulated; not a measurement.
{"formula": "NiN2Se2", "space_group": "C2/m", "property": "Seebeck coefficient against doping and temperature", "of": {"carriers": "electrons"}, "method": {"name": "Boltzmann equation at a constant relaxation time, on r²SCAN's bands with spin–orbit coupling and without rVV10", "program": "The DFT code and BoltzTraP2 26.3.1", "known_error": "In our tests on six undoped semimetals at 300 K, it had the wrong sign in four, and missed the measured coefficients by 9 to 177 μV/K. In later tests with the DFT code on ScAs and WSi₂, whose bands overlap by over 1 eV, it had the right signs, and missed their small coefficients by up to 7 μV/K. In our tests on 18 doped crystals with gaps under 1 eV in r²SCAN, it missed 76 measured coefficients by 24 μV/K in the median, and nine in ten by under 100. Our checks add no k-points between the lines that a note describes, so a value can occasionally be off by several times what they show, above all where many bands cross near an edge, as in a supercell."}, "notes": ["Each mass is that of one parabolic band with as many electrons and the same conductivity or Seebeck coefficient. Those are of the electrons alone, and count the undoped crystal's own among them.", "While one sign of carrier conducts, the coefficient depends on how the relaxation time changes with energy, and not on its length. The second set of values has scattering in proportion to the density of states, which in doped crystals missed measurements by more, nearly always falling short, and sometimes had the wrong sign.", "Doping only moves the Fermi level in the static crystal's bands, which is crude at 10²¹ per cm³. Phonon drag and polarons are left out, and whether the crystal can be so doped or so heated isn't calculated."], "caution": "Some of these results are doubtful; see the notes after them.", "values": {"net_doping_per_cm3": [1e+18, 1e+19, 1e+20, 1e+21], "seebeck_coefficient_microvolt_per_K": {"300 K": [-52, -74, -197, -118], "600 K": [-76, -82, -135, -169], "900 K": [-82, -85, -112, -174]}, "seebeck_coefficient_with_scattering_by_density_of_states_microvolt_per_K": {"300 K": [128, 128, 60, -77], "600 K": [88, 89, 88, -55], "900 K": [60, 61, 62, 0]}, "seebeck_coefficient_by_axis_microvolt_per_K": {"best conducting": {"300 K": [-39, -62, -200, -117], "600 K": [-69, -76, -129, -169], "900 K": [-78, -81, -108, -174]}, "second": {"300 K": [-58, -80, -194, -120], "600 K": [-80, -87, -139, -171], "900 K": [-85, -88, -114, -174]}, "third": {"300 K": [-310, -298, -214, -56], "600 K": [-284, -280, -246, -110], "900 K": [-255, -254, -240, -141]}}, "conductivity_over_relaxation_time_1e18_per_ohm_m_s": {"300 K": [3.0, 3.0, 4.6, 33], "600 K": [8.6, 8.6, 9.6, 33], "900 K": [14, 15, 15, 33]}, "conductivity_over_relaxation_time_by_axis_1e18_per_ohm_m_s": {"best conducting": {"300 K": [4.5, 4.5, 6.9, 49], "600 K": [13, 13, 14, 49], "900 K": [22, 22, 23, 49]}, "second": {"300 K": [4.4, 4.5, 6.6, 48], "600 K": [13, 13, 14, 48], "900 K": [21, 21, 23, 49]}, "third": {"300 K": [0.1, 0.12, 0.3, 1.4], "600 K": [0.18, 0.18, 0.27, 1.1], "900 K": [0.23, 0.23, 0.28, 0.85]}}, "undoped_seebeck_coefficient_microvolt_per_K": {"300 K": -49, "600 K": -76, "900 K": -82}, "undoped_seebeck_coefficient_with_scattering_by_density_of_states_microvolt_per_K": {"300 K": 128, "600 K": 88, "900 K": 60}, "undoped_seebeck_coefficient_by_axis_microvolt_per_K": {"best conducting": {"300 K": -37, "600 K": -69, "900 K": -78}, "second": {"300 K": -55, "600 K": -80, "900 K": -84}, "third": {"300 K": -311, "600 K": -284, "900 K": -255}}, "undoped_conductivity_over_relaxation_time_1e18_per_ohm_m_s": {"300 K": 3.0, "600 K": 8.6, "900 K": 14}, "undoped_conductivity_over_relaxation_time_by_axis_1e18_per_ohm_m_s": {"best conducting": {"300 K": 4.5, "600 K": 13, "900 K": 22}, "second": {"300 K": 4.4, "600 K": 13, "900 K": 21}, "third": {"300 K": 0.1, "600 K": 0.17, "900 K": 0.23}}, "undoped_carriers_of_each_sign_per_cm3": {"300 K": 3.6e+19, "600 K": 1.2e+20, "900 K": 2.3e+20}, "fermi_level_above_the_conduction_band_bottom_eV": {"300 K": [-0.04, -0.04, -0.01, 0.08], "600 K": [-0.08, -0.08, -0.06, 0.05], "900 K": [-0.12, -0.12, -0.1, 0.02]}, "conductivity_mass_in_electron_masses": {"300 K": [0.82, 0.82, 0.82, 0.86], "600 K": [0.87, 0.87, 0.87, 0.9], "900 K": [0.94, 0.94, 0.95, 0.97]}, "seebeck_mass_in_electron_masses": {"300 K": [4.3, 4.3, 4.3, 4.4], "600 K": [4.2, 4.2, 4.2, 4.1], "900 K": [3.7, 3.7, 3.7, 3.5]}, "highest_power_factor_over_relaxation_time_1e10_W_per_m_K2_s": {"300 K": 46, "600 K": 93, "900 K": 100}, "doping_at_that_power_factor_per_cm3": {"300 K": 1e+21, "600 K": 1e+21, "900 K": 1e+21}, "seebeck_coefficient_at_that_power_factor_microvolt_per_K": {"300 K": -120, "600 K": -169, "900 K": -174}, "gap_of_these_bands_eV": 0.03}, "structure": {"cell": {"a": 6.052, "b": 3.483, "c": 9.513, "beta": 96.34}, "sites": [["Ni", "2a", 0, 0, 0], ["N", "4i", 0.0442, 0, 0.4528], ["Se", "4i", 0.3559, 0, 0.1322]], "relaxed_in": "r²SCAN+rVV10", "starting_structure": "a calculated one from the Alexandria database"}, "ground_state": {"method": "r²SCAN+rVV10", "program": "dft", "energy_above_hull_meV_per_atom": 43, "magnetic_order": "none"}, "notes_on_the_results": {"notes": ["The undoped crystal's own electrons and holes change the coefficient by 10 μV/K or more up to 10²⁰ per cm³ at 300 K, up to 10²¹ at 600 K and up to 10²¹ at 900 K, and the second set's often at heavier doping and lower temperature too. Those values hang on the gap, and on giving electrons and holes the same relaxation time. r²SCAN usually makes a gap too narrow. HSE06 gives these bands a gap of 0.30 eV.", "The bands have a gap of 0.03 eV, against a gap of 0.18 eV without spin–orbit coupling. A narrow gap or an overlap can change much with the method, and these results with it.", "Within 0.3 eV of their bottom, the conduction bands have minima at a point near k = (0, 0.5, 0.5) (2 valleys), at a point near k = (0.75, 0.25, −0.42) (4 valleys), at a point near k = (0.45, 0, 0.08) (2 valleys, 0.10 eV higher) and at a point near k = (0.22, 0.22, 0.37) (4 valleys, 0.11 eV higher). Here k is in the reciprocal axes of the conventional cell. Valleys with a barrier of under 15 meV between them count as one. Where two bands cross, the interpolation can make the crossing look like a valley.", "The sums count the calculated bands' states within 1.2 eV of the band edges, with BoltzTraP2's limit on the Fermi function's argument (fd._FD_XMAX) set to 60. For the second set, our script finds the mean squared velocity at each energy in bins of 0.005 meV, on up to eight randomly shifted k-meshes.", "BoltzTraP2 interpolated the bands from 1,421 k-points that symmetry leaves distinct, and misses further points near the edges by about 2 meV. The crystal's lattice planes lie up to 9.5 Å apart, so each k-point near a band edge was put on a line of 16 across the zone, at right angles to those planes. As a check, the sums were repeated with lines of half as many, and with a Fourier series that is smoother from one line to the next, and on a coarser mesh of the interpolated bands, each time with other random shifts. That changes the given tables of Seebeck coefficients and conductivities by 1% or less, with a coefficient's size taken as at least 86 μV/K and at most 500.", "The undoped values hang on the gap, and the coefficient above all on the assumption that electrons and holes have the same relaxation time. At 300, 600 and 900 K the two sets disagree even in its sign, so the bands alone don't settle it.", "The values without an axis are for grains of all orientations side by side. In so low a symmetry the axes are the conductivity's principal ones, which are found anew at each doping and temperature. It can conduct under 5% as well along the third as it does at best, so the coefficient there is of little use, and a few carriers of the other sign can set it.", "The highest power factor is sought among the dopings of 10¹⁷ to 10²¹ per cm³ that give the coefficient the carriers' own sign, and leave the Fermi level within 0.5 eV of the gap. At 600 and 900 K it is still rising at one of those limits.", "The remaining notes are on the crystal's structure and ground state.", "In r²SCAN+rVV10, a gap as narrow as this crystal's is often half the real one, or less."]}, "run_times": {"this_property": ["r²SCAN single point, 2 runs (5 atoms): 7 s (98 k-points) and 13 s (432 k-points) on 4 vCPUs (AMD EPYC).", "r²SCAN single point with band energies, 3 runs (5 atoms, 225 k-points): from 8 s (bands at 45 k-points) to 17 s (bands at 339 k-points) on 4 vCPUs (AMD EPYC), summing to 34 s.", "r²SCAN+SOC single point with band energies, 3 runs (5 atoms, 192 k-points): from 22 s (bands at 302 k-points) to 29 s (bands at 125 k-points) on 16 vCPUs (Intel Xeon), summing to 75 s.", "r²SCAN+SOC single point with band energies, 4 runs (5 atoms, 192 k-points): from 48 s to 70 s (both of those: bands at 194 k-points) on 4 vCPUs (Intel Xeon), summing to 3.7 min.", "BoltzTraP2, band interpolation and Boltzmann transport, 4 runs (5 atoms, 5 bands): from 32 s (893 irreducible k-points) to 56 s (1,421 irreducible k-points) on 4 vCPUs (Intel Xeon), summing to 2.7 min.", "BoltzTraP2, band interpolation and search for valleys (5 atoms, 5 bands, 650 irreducible k-points): 10 s on 4 vCPUs (AMD EPYC).", "Together these used 50 vCPU-minutes."]}}